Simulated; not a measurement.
{"formula": "Cu3TiO4", "space_group": "C2/m", "property": "relaxed structure and formation energy", "method": {"name": "r²SCAN+U (U = 1.4 eV on Ti)", "program": "dft", "known_error": "On oxides and halides with a U in our tests, it missed measured formation enthalpies by 0.03 eV per atom and volumes by 1% on average. Its competing phases and elements may have used any of our builds. Put on one zero, their energies agreed within 0.13 meV per atom in nine of ten, but about one magnetic run in fifty ended in another state."}, "notes": ["A learned potential took the relaxation's first steps, and DFT finished it. No distortion of lower symmetry was looked for, except any that an order of spins or orbitals brings, so the crystal may be unstable against one.", "The hull is built from a list of measured and predicted phases of these elements, in the same method. Most of those were relaxed by a learned potential and then loosely by DFT, which in a few left the potential's cell as it was.", "The energies of the metals with a U, and of O₂, F₂ and Cl₂, each have a shift that is fitted to measured formation enthalpies.", "A label such as Cu1 counts that element's sites, in the structure's order.", "The formation energy is relative to fcc Cu, Ti's fitted energy and O₂'s fitted energy.", "r²SCAN binds monovalent Cu in oxides too weakly against divalent Cu and the metal, by about 0.1 eV for each Cu atom in our test against measurement. So it makes Cu₂O unstable against CuO and Cu, though the real one is stable.", "Its gap is called direct or indirect in the zone of the magnetic cell, which is twice as large as the crystal's primitive cell and folds its bands.", "r²SCAN+U can choose the wrong magnetic order, or give one to a crystal that really has none."], "caution": "Some of these results are doubtful; see the notes after them.", "structure": {"cell": {"a": 11.683, "b": 2.942, "c": 5.779, "beta": 107.01}, "sites": [["Cu", "2a", 0, 0, 0], ["Cu", "4i", 0.2658, 0, 0.7064], ["Ti", "2d", 0, 0.5, 0.5], ["O", "4i", 0.1043, 0, 0.6553], ["O", "4i", 0.4294, 0, 0.7791]], "relaxed_in": "r²SCAN+U (U = 1.4 eV on Ti)", "before_relaxation": {"source": "a calculated one from the Alexandria database", "space_group": "Cm", "cell": {"a": 11.829, "b": 2.973, "c": 7.32, "beta": 126.23}, "sites": [["Cu", "2a", 0, 0, 0], ["Cu", "2a", 0.0745, 0, 0.6355], ["Cu", "2a", 0.3977, 0, 0.2479], ["Ti", "2a", 0.7573, 0, 0.4702], ["O", "2a", 0.2121, 0, 0.5932], ["O", "2a", 0.2593, 0, 0.291], ["O", "2a", 0.5255, 0, 0.1828], ["O", "2a", 0.9492, 0, 0.7044]]}}, "values": {"formation_energy_eV_per_atom": -1.625, "energy_above_hull_meV_per_atom": 35, "band_gap_eV": 0.82, "gap_is_direct": false, "least_direct_gap_eV": 0.85, "density_g_per_cm3": 5.29, "volume_Å3_per_atom": 11.87, "magnetic_order": "antiferromagnetic", "kind_of_order_is_decided_in_this_method": true, "net_moment_μB_per_formula_unit": 0.0, "dimensions_of_bonding": 3, "is_polar": false, "nearest_neighbours_Å": {"Cu–O": 1.82, "Ti–O": 1.95}, "neighbours": {"Cu1": "6 O (4 at 1.96 and 2 at 2.62 Å) [CuO₄ square, angles 83 to 97°]", "Cu2": "2 O at 1.82 and 1.83 Å (176° apart) and 2 Cu at 2.73 Å", "Ti": "6 O (4 at 1.95 and 2 at 2.02 Å) [TiO₆ octahedron, angles 82 to 98°]", "O1": "2 Cu at 1.82 and 2.62 Å and 2 Ti at 1.95 Å", "O2": "3 Cu (1 at 1.83 and 2 at 1.96 Å) and 1 Ti at 2.02 Å"}, "shortest_distances_of_other_pairs_Å": {"Ti–Ti": 2.94, "Cu–Ti": 3.24}, "lowest_mixture_of_other_formulas": [{"formula": "CuO", "space_group": "C2/c", "share_of_atoms": 0.5, "formation_energy_eV_per_atom": -0.845, "structure_is_from": "the Materials Project"}, {"formula": "TiO2", "space_group": "I4_1/amd", "share_of_atoms": 0.375, "formation_energy_eV_per_atom": -3.301, "structure_is_from": "the Materials Project"}, {"formula": "Cu", "share_of_atoms": 0.125}], "energy_above_that_mixture_meV_per_atom": 35}, "measured": ["Measured on Cu3TiO4 (phase not stated): optical gap 2.15 eV ((Ahν)^1/2 plot, UV-Vis DRS Tauc plot).", "Measured on Cu3TiO4 (phase not stated): optical gap 2.15 eV (powder, Tauc plot with exponent 1/2, UV-Vis DRS Tauc plot)."], "notes_on_the_results": {"notes": ["The crystal's relaxation began in space group Cm with 8 atoms in the primitive cell, and ended within 0.03 Å of the higher symmetry of space group C2/m.", "The TiO₂ in the mixture lies 8 meV per atom below its usual form, which is in space group P4_2/mnm (COD 9001681).", "Another structure of this formula, one from the Materials Project in space group Pnnm, lies 1 meV per atom above the crystal, which counts as a tie, and its volume is about 2% smaller.", "Occupations of the d shells' natural orbitals, out of 1 for each spin, with U = 1.4 eV on Ti: Ti, 0.31, 0.29, 0.18, 0.17, 0.14 in both spins.", "The crystal has moments on Cu, which has no U, and in our tests on such compounds the gap in r²SCAN+U was typically a third of HSE06's."]}, "run_times": {"relaxation_and_ground_state": ["The learned potential PET-MAD, first guess at the structure, which DFT may not use (8 atoms): 10 s on 4 vCPUs (Intel Xeon).", "r²SCAN+U single point, 23 runs (8 atoms): from 16 s (96 k-points, spin-polarised) to 31 s (288 k-points, spin-polarised, light settings) on 4 vCPUs (AMD EPYC), summing to 9.7 min.", "r²SCAN+U single point, 31 runs (spin-polarised): from 11 s (8 atoms, 400 k-points, light settings) to 76 s (32 atoms, 100 k-points, light settings) on 16 vCPUs, summing to 13 min.", "r²SCAN+U relaxation, 7 runs (spin-polarised): from 23 s (8 atoms, 375 k-points, 8 steps) to 84 s (16 atoms, 96 k-points, 13 steps) on 16 vCPUs, summing to 5.6 min.", "r²SCAN+U single point with band energies (16 atoms, 240 k-points, bands at 371 k-points, spin-polarised): 5.0 min on 16 vCPUs (Intel Xeon).", "r²SCAN+U single point with band energies, 2 runs (16 atoms, 240 k-points, spin-polarised): 2.7 min (bands at 120 k-points) and 3.0 min (bands at 30 k-points) on 4 vCPUs (Intel Xeon).", "Together these used 7.3 vCPU-hours."]}}